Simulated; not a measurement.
{"formula": "MgBeSi2P4", "space_group": "I-4", "property": "point defect", "of": {"defect": "C on P's site"}, "method": {"name": "DD-RSH-CAM supercell at one k-point, with the atoms held where r²SCAN left them after a search in PBEsol, and corrected for its size", "program": "VASP 6.6.1, with our DFT code for the band gap and the permittivities, and pydefect 0.10.1 for the correction", "known_error": "Four deep acceptors' levels were 0.4 to 1.2 eV deeper than measured."}, "notes": ["Charges from +1 to −1 were calculated, in a supercell of 48 atoms whose images lie 10.0 Å apart. There, at one mean-value k-point, away from Γ, VASP relaxed nine defect structures with PBEsol, and then, with r²SCAN, the best at each charge that the defect held. A relaxation stops, often at its first step in the second functional, once it is predicted to gain under 4 meV more in the first or 8 meV in the second, and that gain is counted. One that runs out of steps may have up to 50 meV left. The size correction (after Kumagai and Oba) uses a static permittivity of 10.1 to 10.4 by axis.", "Only the nearest neighbours are listed, so longer bonds may be left out.", "The remaining notes are on the crystal's structure and ground state.", "The gap in r²SCAN is typically 20 to 30% too narrow, by our tests."], "caution": "Some of these results are doubtful; see the notes after them.", "values": {"host_band_gap_eV": 2.09, "stable_charges": [1, 0, -1], "further_charges_may_be_stable": true, "transition_levels": [{"charges": "+1/0", "above_valence_band_eV": 0.1, "below_conduction_band_eV": 1.99}, {"charges": "0/-1", "above_valence_band_eV": 0.37, "below_conduction_band_eV": 1.72}]}, "structure": {"cell": {"a": 5.368, "c": 10.417}, "sites": [["Mg", "2a", 0, 0, 0], ["Be", "2c", 0, 0.5, 0.25], ["Si", "2b", 0, 0, 0.5], ["Si", "2d", 0, 0.5, 0.75], ["P", "8g", 0.2288, 0.2354, 0.3657]], "relaxed_in": "r²SCAN", "starting_structure": "a calculated one from the Open Quantum Materials Database"}, "ground_state": {"method": "r²SCAN", "program": "our DFT code", "energy_above_hull_meV_per_atom": 54, "magnetic_order": "none"}, "notes_on_the_results": {"notes": ["VASP then ran DD-RSH-CAM on three of the defect's structures and on the perfect cell, with the atoms held. Those are the states that were stable in r²SCAN or might become so, and the hybrid hasn't tested any other charge. The valence-band top is the perfect cell's highest level, moved by r²SCAN's step from its k-point to the true top, and the gap of 2.1 eV is DD-RSH-CAM's by our DFT code. DD-RSH-CAM's share of exact exchange falls from 100% at short range to 12% at long range, which is the inverse of the crystal's electronic permittivity, and is half way between at 0.4 Å.", "As the Fermi level rises through the gap, the defect's charge goes from +1 to 0, then −1. (+1/0) lies 0.10 eV above the valence-band top and 1.99 eV below the conduction-band bottom. (0/−1) lies 0.37 eV above the valence-band top and 1.72 eV below the conduction-band bottom.", "Counting from the valence-band top, the study from r²SCAN's energies, in HSE06's gap of 2.0 eV, has (0/−1) at 0.26 eV. That puts (0/−1) 1.71 eV below HSE06's conduction-band bottom. That study's energy at a charge of 0 isn't plain r²SCAN's, whose self-interaction tends to spread a carrier. The trapped hole's energy is taken from its orbital, as calculated in the same structure without that carrier.", "At a charge of −1, it has 2 Si at 1.86 Å, 1 Be at 1.87 Å and 1 Mg at 2.18 Å, where P had 1 Be at 2.23 Å, 2 Si at 2.26 Å and 1 Mg at 2.47 Å. At a charge of 0, with one unpaired electron and 51% of the atoms' spin on one C, it has 2 Si at 1.90 to 1.94 Å, 1 Be at 1.97 Å and 1 Mg at 2.35 Å, where P had 1 Be at 2.23 Å, 2 Si at 2.26 Å and 1 Mg at 2.47 Å, and lies 0.3 Å off the site. At a charge of +1, it has 2 Si at 1.97 to 2.01 Å, 1 P at 2.02 Å and 1 Be at 2.04 Å, where P had 1 Be at 2.23 Å, 2 Si at 2.26 Å and 1 Mg at 2.47 Å (of which 1 Mg is now 2.71 Å away), and lies 0.7 Å off the site, and one P atom has moved 0.9 Å towards the defect's site.", "No starting structure put a second hole into the first one's distortion, so a state with two may lie lower than any here, which would deepen its level or add one.", "The level (+1/0) lies so near the valence-band top that the charge +1 may not be stable."]}, "run_times": {"this_property": ["Our DFT code, r²SCAN DFPT permittivity and Born charges with their ground state (8 atoms, 5×5×5 k-mesh, further k-points of its own for the field's response): 12 s on 16 vCPUs (AMD EPYC).", "Our DFT code, RPA@r²SCAN dielectric matrix at one q-point with its ground state (8 atoms, 4 k-points, 626 empty bands, 150 eV screening cutoff): 9 s on 16 vCPUs (Intel Xeon).", "Our DFT code, DD-RSH-CAM single point (8 atoms, 75 k-points): 24 s on 16 vCPUs (AMD EPYC).", "Our DFT code, DD-RSH-CAM's screened stand-in single point with band energies (8 atoms, 75 k-points, bands at 4 k-points): 58 s on 16 vCPUs (Intel Xeon).", "Our DFT code, r²SCAN single point (8 atoms, 75 k-points): 4 s on 4 vCPUs (Intel Xeon 6975P-C).", "Our DFT code, HSE06 single point with band energies (8 atoms, 75 k-points, bands at 4 k-points): 44 s on 16 vCPUs (Intel Xeon).", "Our DFT code, r²SCAN single point with band energies (8 atoms, 128 k-points, bands at 4 k-points): 4 s on 4 vCPUs (AMD EPYC 9R45).", "Our DFT code, r²SCAN DFPT Γ-point phonons, permittivity and Born charges with their ground state (8 atoms, 5×5×5 k-mesh, further k-points of its own for the field's response): 52 s on 4 vCPUs (Intel Xeon 6975P-C).", "pydefect, finite-size charge corrections, 13 runs: 2 to 4 s each on 4 vCPUs, summing to 31 s.", "Its runs, timed or not, include those on the perfect crystal, and the semilocal search for the defect's structures."]}}